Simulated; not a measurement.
{"formula": "Ni2P2Se3S3", "space_group": "P1", "property": "one free layer's structure and bands, and the energy to peel it off the crystal", "method": {"name": "r²SCAN+rVV10, with HSE06 for the gap that is marked so", "program": "dft", "known_error": "Layers with moments or a Hubbard U are all but untested against measurement, and in our tests of r²SCAN+rVV10 on others its exfoliation energies lay within the wide scatter of measurements for three crystals and 35% under the one measurement for a fourth, the gaps of 11 monolayers were on average a fifth narrower than tunnelling spectra give on a substrate (which itself narrows them), and the ionisation energies of three dichalcogenides were within 0.15 eV of the usual values on a substrate, so that with the narrow gaps their affinities came out 0.4 to 0.6 eV too large, while wide-gap BN's ionisation energy was 1.5 eV too small. Those tests were all without HSE06."}, "notes": ["The gap is called direct or indirect in the zone of the layer's magnetic cell.", "Here k is in the reciprocal vectors of the layer's cell.", "The layer is polar, so its ionisation energies and affinities are for its lower face and then its upper one, by the heights in its structure.", "The layer's values leave out spin–orbit coupling.", "The free layer keeps the order of spins that it has within the crystal, and no other was tried.", "The shortest contact between the crystal's layers is Se–Se.", "The layer was relaxed with about 14 Å of vacuum between its images, keeping its symmetry, and wasn't tested for distortions or unstable vibrations. Its cell is converged to about 0.3% by its stress, with any steps made between relaxations in fixed cells.", "The space group and the ground state are the bulk crystal's, as are the sizes of the errors in the later notes, though their warnings about the method hold for the layer too.", "The remaining notes are on the crystal's structure and ground state.", "Without a U, the gap in r²SCAN+rVV10 of a compound with moments on an open d shell can be several times too narrow.", "r²SCAN+rVV10 can choose the wrong magnetic order, or give one to a crystal that really has none."], "caution": "Some of these results are doubtful; see the notes after them.", "structure": {"free_layer": {"layer_group_in_its_standard_setting": "p1", "cell": {"a": 5.939, "b": 10.396, "gamma": 90.35}, "columns": ["element", "x", "y", "height_Å", "moment_within_its_sphere_μB"], "atoms": [["Ni", 0.0007, 0.0006, 0.019, 1.36], ["Ni", 0.0061, 0.6726, 0.019, -1.35], ["Ni", 0.5007, 0.5006, 0.019, -1.36], ["Ni", 0.5061, 0.1726, 0.019, 1.35], ["P", 0.4905, 0.8357, -1.107, 0.0], ["P", 0.9905, 0.3357, -1.107, 0.0], ["P", 0.0074, 0.3303, 1.065, 0.0], ["P", 0.5074, 0.8303, 1.065, 0.0], ["Se", 0.1751, 0.1604, -1.634, 0.07], ["Se", 0.6751, 0.6604, -1.634, -0.07], ["Se", 0.1747, 0.5121, -1.627, -0.07], ["Se", 0.6747, 0.0121, -1.627, 0.07], ["Se", 0.3318, 0.0075, 1.634, 0.07], ["Se", 0.8318, 0.5075, 1.634, -0.07], ["S", 0.1532, 0.8363, -1.481, 0.0], ["S", 0.6532, 0.3363, -1.481, 0.0], ["S", 0.3435, 0.3337, 1.486, 0.0], ["S", 0.8435, 0.8337, 1.486, 0.0], ["S", 0.3359, 0.6643, 1.493, -0.07], ["S", 0.8359, 0.1643, 1.493, 0.07]], "relaxed_in": "r²SCAN+rVV10"}, "bulk_crystal": {"cell": {"a": 5.939, "b": 5.971, "c": 6.772, "alpha": 81.47, "beta": 73.55, "gamma": 60.52}, "sites": [["Ni", "1a", 0, 0, 0], ["Ni", "1a", 0.3332, 0.3441, 0.0014], ["P", "1a", 0.6251, 0.6572, 0.1618], ["P", "1a", 0.7108, 0.6722, 0.827], ["Se", "1a", 0.0968, 0.3228, 0.7473], ["Se", "1a", 0.2447, 0.0108, 0.2477], ["Se", "1a", 0.7422, 0.0269, 0.7486], ["S", "1a", 0.3914, 0.6734, 0.7688], ["S", "1a", 0.5988, 0.3244, 0.2279], ["S", "1a", 0.9367, 0.664, 0.2277]], "relaxed_in": "r²SCAN+rVV10", "starting_structure": "a calculated one from the Alexandria database"}}, "values": {"exfoliation_energy_meV_per_Å2": 17.8, "exfoliation_energy_meV_per_atom": 55, "layer_band_gap_eV": 1.54, "layer_gap_is_direct": null, "layer_least_direct_gap_eV": 1.6, "layer_least_direct_gap_at": "k = (0, 0.5)", "layer_band_gap_hse06_eV": 2.79, "layer_ionisation_energy_eV": [5.92, 6.04], "layer_electron_affinity_eV": [4.38, 4.51], "layer_step_in_vacuum_level_eV": 0.12, "layer_magnetic_order": "antiferromagnetic", "layer_thickness_between_outermost_nuclei_Å": 3.27, "layer_strain_when_freed_percent": 0.0, "layer_spacing_in_the_crystal_Å": 6.49, "shortest_contact_between_layers_Å": 3.78}, "ground_state": {"method": "r²SCAN+rVV10", "program": "dft", "energy_above_hull_meV_per_atom": 5, "magnetic_order": "antiferromagnetic"}, "notes_on_the_results": {"notes": ["The layer's gap comes out indirect, with its valence top at a point near k = (0.17, 0) and its conduction bottom at k = (0, 0.5), but by under 0.1 eV, too little for the method to settle.", "In HSE06, by the DFT code, at the same positions and without spin–orbit coupling or a dipole correction, the layer's gap is 2.79 eV. The crystal's gap in HSE06 is 2.66 eV.", "The cell given is the layer's magnetic one, with 2 times the area of its chemical cell."]}, "run_times": {"this_property": ["r²SCAN+rVV10 single point, 9 runs (20 atoms, spin-polarised): from 14 s (12 k-points, cell with vacuum) to 29 s (60 k-points) on 16 vCPUs (AMD EPYC), summing to 3.1 min.", "r²SCAN+rVV10 relaxation in a fixed cell, 4 runs (20 atoms, 12 k-points, spin-polarised, cell with vacuum): from 27 s to 32 s (both of those: 5 steps) on 16 vCPUs (AMD EPYC), summing to 2.0 min.", "r²SCAN+rVV10 single point with band energies, 2 runs (20 atoms, 12 k-points, spin-polarised, cell with vacuum): 48 s (bands at 32 k-points) and 79 s (bands at 50 k-points) on 16 vCPUs (AMD EPYC).", "HSE06 single point with band energies (20 atoms, 6 k-points, bands at 3 k-points, spin-polarised, cell with vacuum): 79 s on 32 vCPUs (AMD EPYC).", "HSE06 single point with band energies (20 atoms, 18 k-points, bands at 6 k-points, spin-polarised): 76 s on 16 vCPUs (AMD EPYC).", "Together these used 3.0 vCPU-hours."]}}